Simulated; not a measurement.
{"formula": "Ag3O2(SeO4)", "space_group": "Cmc2_1", "property": "orbital make-up of the electronic states", "method": {"name": "r²SCAN, with Löwdin's projections of the states", "program": "our DFT code", "known_error": "In our tests on 61 crystals, our DFT code and VASP agreed within 0.05 eV on a centre and 1 point on a share nine times in ten, but another choice of orbitals often changes a share by 10 to 60% of itself, and typically moves a centre by 0.1 eV, or by 0.3 for an early metal's d and 0.7 for a metal's p."}, "notes": ["Our DFT code projects the states on free atoms' orbitals, made orthogonal by Löwdin's method, and our own script averages over energy, so counts and shares are approximate.", "A shell's centre is the mean energy of the middle 80% of its filled states, over all its element's atoms, and its marks are the means around their 10% and 90% points. Its count includes its share of the bonds, so a formally empty shell has one too.", "What a shell has below the lowest energy that is counted, as in the 2s bands of N, O and F, is left out, so its count can be short.", "Energies are from the Fermi level, and states are counted down to −12 eV. A shell may have gaps between its marks, so its centre is a mean and needn't be a level. Weight in a distant band can pull a mark far out, and the centre too.", "Densities of states are of both spins, and are converged to about 5%, except beside narrow peaks and in dips. Those at the Fermi level are averaged over about 0.1 eV, so beside a steep edge they take in its tail.", "The rest of the states lies in shells that aren't named, such as most elements' outer s, or in no orbital, as between the atoms. Most metals' empty p shells aren't projected on, so their neighbours' counts and shares take in part of that weight.", "These states are calculated without spin–orbit coupling, which would split Se 4p.", "The remaining notes are on the crystal's structure and ground state.", "Without a U, r²SCAN can turn an insulating oxide or halide with moments into a metal.", "r²SCAN can give a metal moments that are too large, or that the real one lacks, and can choose the wrong order."], "structure": {"cell": {"a": 8.808, "b": 11.22, "c": 5.705}, "sites": [["Ag", "4a", 0, 0.0248, 0], ["Ag", "8b", 0.2122, 0.3784, 0.017], ["Se", "4a", 0, 0.3376, 0.5055], ["O", "4a", 0, 0.2817, 0.7738], ["O", "4a", 0, 0.4835, 0.5062], ["O", "8b", 0.1528, 0.2878, 0.3627], ["O", "8b", 0.1606, 0.0131, 0.2537]], "relaxed_in": "r²SCAN", "starting_structure": "a calculated one from the Alexandria database"}, "values": {"filled_shells": {"Ag 4d": {"electrons_per_atom": 9.5, "centre_eV": -3.01, "lower_mark_eV": -5.9, "upper_mark_eV": -1.1}, "Se 4p": {"electrons_per_atom": 1.4, "centre_eV": -6.68, "lower_mark_eV": -7.1, "upper_mark_eV": -4.0}, "O 2p": {"electrons_per_atom": 4.9, "centre_eV": -3.65, "lower_mark_eV": -6.8, "upper_mark_eV": -1.2}}, "states_at_the_fermi_level_per_eV_per_atom": 0.17, "mean_states_per_eV_per_atom_in_ranges_from_the_fermi_level": {"−1.5 to 0 eV": 0.57, "−0.3 to 0 eV": 0.34, "0 to 0.3 eV": 0.24, "0 to 1.5 eV": 0.2}, "shares_at_the_fermi_level_percent": {"O 2p": 49, "Ag 4d": 47, "the rest": 3}, "states_at_the_fermi_level_per_eV_per_atom_of_its_element": {"Ag 4d": 0.27, "Se 4p": 0.007, "O 2p": 0.14}}, "ground_state": {"method": "r²SCAN", "program": "our DFT code", "energy_above_hull_meV_per_atom": 87, "magnetic_order": "antiferromagnetic"}, "notes_on_the_results": {"notes": ["Within 1.5 eV of the Fermi level the density of states, per eV and atom and averaged over about 0.1 eV, is highest (1.30) at the lower end of that range. Within 1.5 eV of the Fermi level it is lowest (0.002) at the upper end of that range."]}, "run_times": {"this_property": ["Our DFT code, r²SCAN single point with density of states (20 atoms, 150 k-points, 1,200-point k-mesh for the density of states, spin-polarised): 5.6 min on 16 vCPUs (AMD EPYC)."]}}